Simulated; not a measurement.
{"formula": "SrLa2Mn2O7", "space_group": "I4/mmm", "property": "electric field gradients and quadrupole couplings", "method": {"name": "r²SCAN+U (U = 1.7 eV on Mn)", "program": "dft", "known_error": "In our tests on 74 crystals, none a known magnet or with a U, 83 quadrupole couplings lay typically 10% from the measured ones, but small ones can be far off, and in four salts with nearly degenerate d orbitals Fe's Mössbauer splittings were mostly 1.6 to 3 times too large."}, "notes": ["The gradients are for atoms at rest. Vzz is the tensor's principal value of largest size. A coupling is the size of eQVzz/h, for the isotope's tabulated quadrupole moment Q (Stone, IAEA, INDC(NDS)-0833, 2021). A site's number counts its element's sites in the structure's order.", "The gradients are those of the magnetic state, whose order, uneven filling of the orbitals or slight distortion can give a site a gradient or an asymmetry that the structure's symmetry forbids. Where it makes a site's atoms differ, the largest is given. An NQR line leaves out the hyperfine field of that order, which would split it.", "The remaining notes are on the crystal's structure and ground state.", "r²SCAN+U can choose the wrong magnetic order, or give one to a crystal that really has none."], "caution": "Some of these results are doubtful; see the notes after them.", "structure": {"cell": {"a": 3.895, "c": 20.612}, "sites": [["Sr", "2a", 0, 0, 0], ["La", "4e", 0, 0, 0.1808], ["Mn", "4e", 0, 0, 0.4044], ["O", "2b", 0, 0, 0.5], ["O", "4e", 0, 0, 0.2954], ["O", "8g", 0, 0.5, 0.1023]], "relaxed_in": "r²SCAN+U (U = 1.7 eV on Mn)", "starting_structure": "a guess, made by putting other elements into another crystal's structure, and relaxing or resizing it with learned potentials"}, "values": {"sites": {"Sr": {"Vzz_1e21_V_per_m2": 3.52, "asymmetry": 0.0, "isotope": "87Sr", "quadrupole_coupling_size_MHz": 26.0, "highest_NQR_line_MHz": 4.33}, "La": {"Vzz_1e21_V_per_m2": -15.9, "asymmetry": 0.0, "isotope": "139La", "quadrupole_coupling_size_MHz": 79.4, "highest_NQR_line_MHz": 17.0}, "Mn": {"Vzz_1e21_V_per_m2": 1.86, "asymmetry": 0.0, "Vzz_axis": "along c (towards a neighbouring O)", "isotope": "55Mn", "quadrupole_coupling_size_MHz": 14.9, "highest_NQR_line_MHz": 4.46}, "O1": {"Vzz_1e21_V_per_m2": 9.22, "asymmetry": 0.0, "isotope": "17O", "quadrupole_coupling_size_MHz": 5.71, "highest_NQR_line_MHz": 1.71}, "O2": {"Vzz_1e21_V_per_m2": -0.5, "asymmetry": 0.0, "isotope": "17O", "quadrupole_coupling_size_MHz": 0.307, "highest_NQR_line_MHz": 0.092}, "O3": {"Vzz_1e21_V_per_m2": 6.45, "asymmetry": 0.1, "isotope": "17O", "quadrupole_coupling_size_MHz": 3.99, "highest_NQR_line_MHz": 1.2}}}, "ground_state": {"method": "r²SCAN+U", "program": "dft", "energy_above_hull_meV_per_atom": 5, "magnetic_order": "ferromagnetic", "kind_of_order_is_decided_in_this_method": false}, "notes_on_the_results": {"notes": ["At Mn, a coarser mesh of k-points changes the gradient by 10%.", "By Löwdin's projections, Mn's d orbitals hold 5.09 electrons, and dxy + dx²−y² − (dxz + dyz)/2 − dz² is −0.09, with z along the axis of Vzz. These counts move charge from anions to cations, so they compare only between sites with like neighbours, and to about 0.03 electron. A positive imbalance makes Vzz more positive, but uneven p orbitals, which aren't counted, often outweigh it.", "At Sr, La, O1, O2 and O3, a coarser mesh of k-points may change the gradient by up to a quarter, or by 0.04 × 10²¹ V/m² where it is small.", "The remaining notes are on the crystal's structure and ground state.", "The magnetic order is undecided, since the lowest states are too close to rank with confidence.", "The Mn ions lie on a symmetry axis and, by a rough count from the net moment, may have their d level partly filled, and no run started from a Jahn–Teller distortion that alternates from ion to ion. So r²SCAN+U could have missed a gap that needs such a distortion, or an order of the orbitals or charges.", "The electrons with a U may settle in several states, and this is the lowest that a search found in this cell.", "The crystal comes out as a metal with its U, which suits insulators: a U favours moments, and an order of charges or orbitals that would open a gap can be missed."]}, "run_times": {"this_property": ["r²SCAN+U single point with electric field gradients, 2 runs (12 atoms, spin-polarised): 22 s (1,152 k-points) and 22 s (675 k-points) on 16 vCPUs (AMD EPYC).", "r²SCAN+U single point (12 atoms, 784 k-points, spin-polarised): 23 s on 16 vCPUs (AMD EPYC).", "Together these used 18 vCPU-minutes."]}}